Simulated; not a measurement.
{"step": "BHCl2* → BHCl* + Cl*", "face": "Rh(211)", "about": "Part of a network of reactions for the thermal atomic layer deposition of Rh on itself. The slab was cut from the crystal at rev-vdW-DF2's lattice (a = 3.811 Å), and is 8.4 Å thick, with its lowest 50% of atoms held. It has (111) terraces three atoms wide, between (100) steps. In rev-vdW-DF2's tests of this slab with Cl, CO and an adatom, a finer k-mesh than the energies' moved an energy of adsorption by up to 0.02 eV (1.3%), a wider cell (where the site was the same) by 0.006 eV (0.4%), and more held layers by 0.03 eV (1.7%), where the percentages are of those energies' mean size. The clean slab has no moment in rev-vdW-DF2, but r²SCAN+rVV10 has a magnetic state that is 2 meV an atom lower, which isn't used.", "method": "Plane-wave PAW DFT in our DFT code. rev-vdW-DF2 made the structures and vibrations, from starts that learned potentials proposed, and r²SCAN+rVV10, optB88-vdW and RPBE are single points on those structures. optB88-vdW is close kin to rev-vdW-DF2, so their agreement shows little, and RPBE has no dispersion, so it binds large fragments too weakly. A star marks what is adsorbed. Each fragment is alone in its cell on a clean face, where a film that grows is crowded and rough. Energies are electronic, with no zero-point energy unless they say so. The slab is Rh72, with its lowest 36 atoms held, in a cell of 1.07 nm² by 25 Å, with a dipole correction. Its k-mesh is 2×2 shifted for structures and 3×3 for energies, which are extrapolated from a Gaussian smearing of 0.2 eV. Each energy had a search for lower electronic states. rev-vdW-DF2's also tested for a magnet, and the other methods have spin only where it found one. Wavenumbers are with the slab held still, so by the reduced mass the stretch of a bond to one of its atoms is too low, by up to about half where that atom is much the lighter. Reactants and products are each at their lowest found, and apart, from runs that aren't among those timed here. Free molecules and solids were relaxed in rev-vdW-DF2 too, in cells and meshes of their own, and each method has one cutoff for them and the slab. Atoms count as bonded within 1.22 times the sum of their covalent radii plus 0.1 Å, and hollows of different stacking aren't told apart.", "search": "The learned potential PET-MAD began 18 scans and 40 guesses with the bonds half made, and refined the lowest, which it also tried at 24 other places. Another learned potential climbed from 32 copies of the lowest tops. DFT tried 4 of the lowest paths, and a lower one may exist. Moves between sites and conformers are taken to be faster than the step. One calculator jumped between all these structures, which is the likely cause of any warning on its trajectory's energy.", "known_errors": ["Against 15 barriers of small molecules on Ru, Rh, Ir and NiAl, derived from measurements (three are those of functionals that match molecular beams, one of them RPBE), the mean absolute error was 0.41 eV (46% of the mean size) in rev-vdW-DF2, 0.50 (55%) in r²SCAN+rVV10, 0.35 (39%) in optB88-vdW and 0.16 (18%) in RPBE. On average rev-vdW-DF2 put the 7 from the gas 0.56 eV (77%) too low, the 5 splittings on the surface 0.29 eV (31%) too low and the 3 recombinations 0.28 eV (22%) too high. In rev-vdW-DF2, 29 differences between them of over 0.2 eV (0.87 on average) were 58% off, and 86% had the right sign. So rev-vdW-DF2 missed our pass mark (0.2 eV and 25%, with differences under 50% off and 85% right in sign). RPBE met it. Trends between faces are barely tested. No measured case had a halogen, a precursor or a large ligand, or was on Mo or a silicide.", "A random 162 steps were searched again on PET-MAD alone, about three times as hard and from another seed. In rev-vdW-DF2 its top was over 0.1 eV lower (about 14% of a typical barrier) in 24, and that much higher in 11. Only 10 of the lower ones were converged saddles that lead to the products, and those were at most 0.5 eV lower.", "As a test of the program alone, VASP made r²SCAN+rVV10 single points on the same structures for 1099 steps of smaller fragments without spin. Its barriers differed from our DFT code's by a mean 0.004 eV (0.6% of their mean size), and by at most 0.03."], "outcome": "The top is a saddle that was converged on DFT's forces, with a negative curvature along its mode. DFT relaxations from its two sides gave the structures before and after it. Those could stop at 0.05 eV/Å, so either may be a shelf and no true minimum.", "top_above_the_reactants_eV": {"rev-vdW-DF2": 0.17, "r²SCAN+rVV10": 0.16, "optB88-vdW": 0.17, "RPBE": 0.17, "range": "0.01 eV, 6% of their mean size (0.01 eV without RPBE)"}, "top_above_the_free_molecule_eV": {"rev-vdW-DF2": -1.9, "r²SCAN+rVV10": -2.27, "optB88-vdW": -1.79, "RPBE": -0.93, "range": "1.34 eV, 78% of their mean size (0.48 eV without RPBE)", "signs": "agree"}, "reaction_energy_eV": {"rev-vdW-DF2": -1.03, "r²SCAN+rVV10": -1.19, "optB88-vdW": -0.95, "RPBE": -0.84, "range": "0.35 eV, 35% of their mean size (0.24 eV without RPBE)", "signs": "agree"}, "rates": {"about": "By transition-state theory, at kT/h over the highest in free energy of the top and the two sides, with no tunnelling, diffusion or count of equivalent paths. Where two fragments meet, a constant is per site, and is to be multiplied by both coverages. The adsorbate's atoms vibrate harmonically on a rigid slab, with imaginary modes and those under 50 cm⁻¹ raised to that, which understates the entropy of what is loosely bound.", "°C": [200, 300, 400], "forward": {"rev-vdW-DF2_zero_point_change_to_the_top_eV": -0.03, "rev-vdW-DF2_prefactor_over_the_top_at_300_°C_per_s": "6.3e+12", "log10_rate_constant_per_s": {"rev-vdW-DF2": [11.3, 11.6, 11.8], "r²SCAN+rVV10": [11.3, 11.6, 11.8], "optB88-vdW": [11.2, 11.5, 11.7], "RPBE": [11.3, 11.6, 11.8], "range": [0.1, 0.1, 0.1], "range_without_RPBE": [0.1, 0.1, 0.1]}}, "backward": {"rev-vdW-DF2_zero_point_change_to_the_top_eV": 0.01, "rev-vdW-DF2_prefactor_over_the_top_at_300_°C_per_s": "6.1e+12", "log10_rate_constant_per_s": {"rev-vdW-DF2": [0.0, 2.2, 3.8], "r²SCAN+rVV10": [-1.7, 0.8, 2.6], "optB88-vdW": [0.8, 2.9, 4.4], "RPBE": [2.0, 3.9, 5.2], "range": [3.7, 3.1, 2.6], "range_without_RPBE": [2.5, 2.1, 1.8]}}, "from_the_gas": {"about": "Of an ideal gas that is trapped at every collision, and then either leaves or takes this step, on 15 sites a nm².", "collisions_per_site_and_s_at_10_Pa": [8900.0, 8100.0, 7400.0], "log10_chance_per_collision": {"rev-vdW-DF2": [0.0, 0.0, 0.0], "r²SCAN+rVV10": [0.0, 0.0, 0.0], "optB88-vdW": [0.0, 0.0, 0.0], "RPBE": [0.0, 0.0, 0.0], "range": [0.0, 0.0, 0.0], "range_without_RPBE": [0.0, 0.0, 0.0]}}}, "in_rev-vdW-DF2": {"apart": {"BHCl2*": "Cl to 1 Rh (×2); B to 3 Rh; H to 1 Rh", "BHCl*": "B to 3 Rh; H to 1 Rh; Cl to 2 Rh", "Cl*": "Cl to 2 Rh"}, "along_the_path": {"before": {"eV_against_the_top_on_the_structures_mesh": -0.16, "parting_Cl1–B2_Å": 1.88, "bonded": "Cl to 1 Rh (×2); B to 3 Rh; H to 1 Rh"}, "top": {"eV_against_the_top_on_the_structures_mesh": 0.0, "parting_Cl1–B2_Å": 2.32, "bonded": "Cl to 1 Rh (×2); B to 3 Rh; H to 1 Rh"}, "after": {"eV_against_the_top_on_the_structures_mesh": -0.86, "parting_Cl1–B2_Å": 3.37, "bonded": "Cl to 2 Rh; B to 3 Rh; H to 1 Rh"}}, "at_the_top": {"bonds_to_the_slab_Å": {"Cl1–Rh(s)": [2.33], "B2–Rh(s)": [2.08, 2.1, 2.32], "H3–Rh(s)": [1.76], "Cl4–Rh(s)": [2.6]}, "own_bonds_Å": {"Cl1–B2": 2.32, "B2–H3": 1.35, "B2–Cl4": 1.82}, "bader_charge_e": -0.3, "bader_charges_e": {"Cl1": -0.41, "B2": 1.03, "H3": -0.32, "Cl4": -0.59}, "work_function_eV": {"clean": 5.15, "with_it": 5.41}, "d_band_centre_of_the_bonded_atoms_when_clean_eV": -1.68, "largest_move_of_a_slab_atom_Å": 0.12, "wavenumbers_cm-1": "174i 49 82 118 135 269 278 426 627 714 1169 1722", "structure_Å": "Cl1 0.00 0.00 2.38; B2 -2.03 0.15 1.27; H3 -2.42 1.34 1.76; Cl4 -3.02 -1.22 1.92; Rh(s) -0.31 0.00 0.07; Rh(s) -2.85 -0.86 -0.65; Rh(s) -2.53 1.78 0.06"}}, "notes": ["No barrier was sought between the gas and its adsorbed state."], "run_times": ["a search for a fragment's poses with the learned potential PET-MAD (76 atoms): 780 s on 16 vCPUs (Intel Xeon).", "a search for a step's saddles with the learned potential PET-MAD (76 atoms): 461 s on 16 vCPUs (Intel Xeon).", "rev-vdW-DF2 search for a saddle and its ends in our DFT code, with the learned potential PET-MAD choosing the steps, 2 runs (76 atoms): 672 to 1,264 s each on 16 vCPUs (AMD EPYC, Intel Xeon).", "rev-vdW-DF2 relaxation of a slab in our DFT code (72 atoms): 34 s on 16 vCPUs (AMD EPYC).", "rev-vdW-DF2 single point on a slab in our DFT code, with a search for lower electronic states, 3 runs (72 to 76 atoms): 25 to 363 s each on 16 vCPUs (AMD EPYC).", "r²SCAN+rVV10 single point on a slab in our DFT code, with a search for lower electronic states, 2 runs (72 to 76 atoms): 122 to 147 s each on 16 vCPUs (AMD EPYC).", "optB88-vdW single point on a slab in our DFT code, with a search for lower electronic states, 2 runs (72 to 76 atoms): 38 to 80 s each on 16 vCPUs (AMD EPYC, Intel Xeon).", "RPBE single point on a slab in our DFT code, with a search for lower electronic states, 2 runs (72 to 76 atoms): 29 to 40 s each on 16 vCPUs (AMD EPYC).", "searches for saddles and their ends with a learned potential, and not DFT (76 atoms): 21 s on one shared H100.", "rev-vdW-DF2 force constants of an adsorbate by finite differences in our DFT code (76 atoms): 429 s on 16 vCPUs (AMD EPYC)."]}